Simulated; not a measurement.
{"series": "added O, on bare β-Mo₂N(001)", "what_changes": "the coverage", "about": "These values are gathered from the members' own records, and the series may have further members that aren't given here. A pair of members is compared in the methods that have both. The methods disagree on it if two put it in opposite orders, each by more than any stated margin, and it's otherwise too close to tell if one is within that margin. Signs are counted likewise. A percentage is null where the mean size is within the margin. Agreement between methods doesn't show that they're right.", "quantities": [{"quantity": "the mean energy of 1/2 O₂(g) → O(surface), in eV", "methods_and_checks": ["r²SCAN+rVV10, on the lowest structures that a search on learned potentials and DFT's relaxations found. A mean or a change counts from the starting surface. RPBE and rev-vdW-DF2 are single points on the r²SCAN+rVV10 structures and lattice, and of those only rev-vdW-DF2 has dispersion. The cell keeps the untreated lattice, so a modified layer can be strained. Energies have no zero-point, thermal or spin–orbit terms, and none is a barrier. These values haven't been checked against measurements. "], "members": [{"member": "0.7 per nm², or 1/8 for each (1×1) cell of the unreconstructed face", "note": "The added atoms lie on the surface, and break none of its back bonds. Its own record lists a doubt.", "r²SCAN+rVV10": -3.31, "RPBE": -2.7, "rev-vdW-DF2": -3.21}, {"member": "2.8 per nm², or 1/2 for each (1×1) cell of the unreconstructed face", "note": "Back bonds broken in the cell: 3. Added atoms that lie beneath a neighbour: 0. New bonds among the surface's own atoms: 3 Mo–N. Its own record lists a doubt.", "r²SCAN+rVV10": -3.39, "RPBE": -2.82, "rev-vdW-DF2": -3.26}, {"member": "5.5 per nm², or 1 for each (1×1) cell of the unreconstructed face", "note": "Back bonds broken in the cell: 12. Added atoms that lie beneath a neighbour: 0. New bonds among the surface's own atoms: 10 Mo–N. Its own record lists a doubt.", "r²SCAN+rVV10": -3.32, "RPBE": -2.76, "rev-vdW-DF2": -3.22}, {"member": "8.3 per nm², or 3/2 for each (1×1) cell of the unreconstructed face", "note": "Back bonds broken in the cell: 12. Added atoms that lie beneath a neighbour: 0. Atoms other than H, N, O, S and halogens that lie over 1.2 Å from the starting places that they best match: 4 Mo (up to 1.9 Å). New bonds among the surface's own atoms: 8 Mo–N. Its own record lists a doubt.", "r²SCAN+rVV10": -3.36, "RPBE": -2.69, "rev-vdW-DF2": -3.22}, {"member": "11.1 per nm², or 2 for each (1×1) cell of the unreconstructed face", "note": "Back bonds broken in the cell: 14. Added atoms that lie beneath a neighbour: 3. Atoms other than H, N, O, S and halogens that lie over 1.2 Å from the starting places that they best match: 3 Mo (up to 5.1 Å; 3 lifted by over 1.5 Å, and at most 2.6). New bonds among the surface's own atoms: 6 Mo–N. Its own record lists a doubt.", "r²SCAN+rVV10": -3.39, "RPBE": -2.79, "rev-vdW-DF2": -3.23}, {"member": "16.6 per nm², or 3 for each (1×1) cell of the unreconstructed face", "note": "Back bonds broken in the cell: 14. Added atoms that lie beneath a neighbour: 4. Atoms other than H, N, O, S and halogens that lie over 1.2 Å from the starting places that they best match: 4 Mo (up to 3.7 Å; 4 lifted by over 1.5 Å, and at most 2.7). New bonds among the surface's own atoms: 4 Mo–N. Its own record lists a doubt.", "r²SCAN+rVV10": -3.36, "RPBE": -2.84, "rev-vdW-DF2": -3.23}, {"member": "22.2 per nm², or 4 for each (1×1) cell of the unreconstructed face", "note": "Back bonds broken in the cell: 28. Added atoms that lie beneath a neighbour: 0. Atoms other than H, N, O, S and halogens that lie over 1.2 Å from the starting places that they best match: 8 Mo (up to 3.5 Å; 4 lifted by over 1.5 Å, and at most 2.7). With so many moved, another matching of the atoms could give far fewer broken and new bonds. New bonds among the surface's own atoms: 8 Mo–N. Its own record lists a doubt.", "r²SCAN+rVV10": -3.32, "RPBE": -2.73, "rev-vdW-DF2": -3.16}], "agreement": {"margin": 0.03, "all methods": {"on_each_member's_sign": {"agree": 7, "disagree": 0}, "on_each_pair's_order": {"agree": 5, "disagree": 2, "too_close_to_tell": 14}}, "RPBE against r²SCAN+rVV10": {"on_each_member's_sign": {"agree": 7, "disagree": 0}, "on_each_pair's_order": {"agree": 8, "disagree": 2, "too_close_to_tell": 11}, "mean_difference": 0.589, "mean_absolute_difference_as_percent_of_the_mean_size": 17.6, "mean_absolute_difference_in_changes_between_members_as_percent_of_their_mean_size": 138.1}, "rev-vdW-DF2 against r²SCAN+rVV10": {"on_each_member's_sign": {"agree": 7, "disagree": 0}, "on_each_pair's_order": {"agree": 6, "disagree": 0, "too_close_to_tell": 15}, "mean_difference": 0.131, "mean_absolute_difference_as_percent_of_the_mean_size": 3.9, "mean_absolute_difference_in_changes_between_members_as_percent_of_their_mean_size": 73.8}}}, {"quantity": "the change of the work function, in eV", "methods_and_checks": [{"for": ["0.7 per nm², or 1/8 for each (1×1) cell of the unreconstructed face"], "about": "r²SCAN+rVV10, on the lowest structures that a search on learned potentials and DFT's relaxations found. A mean or a change counts from the starting surface. RPBE and rev-vdW-DF2 are single points on the r²SCAN+rVV10 structures and lattice, and of those only rev-vdW-DF2 has dispersion. The cell keeps the untreated lattice, so a modified layer can be strained. Energies have no zero-point, thermal or spin–orbit terms, and none is a barrier. These values haven't been checked against measurements. "}, {"for": ["2.8 per nm², or 1/2 for each (1×1) cell of the unreconstructed face", "5.5 per nm², or 1 for each (1×1) cell of the unreconstructed face", "8.3 per nm², or 3/2 for each (1×1) cell of the unreconstructed face", "11.1 per nm², or 2 for each (1×1) cell of the unreconstructed face", "16.6 per nm², or 3 for each (1×1) cell of the unreconstructed face", "22.2 per nm², or 4 for each (1×1) cell of the unreconstructed face"], "about": "r²SCAN+rVV10, on the lowest structures that a search on learned potentials and DFT's relaxations found. A mean or a change counts from the starting surface. RPBE and rev-vdW-DF2 are single points on the r²SCAN+rVV10 structures and lattice, and of those only rev-vdW-DF2 has dispersion. The cell keeps the untreated lattice, so a modified layer can be strained. Energies have no zero-point, thermal or spin–orbit terms, and none is a barrier. These values haven't been checked against measurements. A rebuilt layer's shift of levels depends on the structure that its search ended in, which all the methods share. In 76 such layers a second search moved it by a mean 22% (0.24 eV) in r²SCAN+rVV10, and by up to 2 eV, with a change of sign. It moved 78 plain overlayers' shifts by a mean 4%, and seven of those by 0.05 to 0.5 eV."}], "members": [{"member": "0.7 per nm², or 1/8 for each (1×1) cell of the unreconstructed face", "note": "Its own record lists a doubt.", "r²SCAN+rVV10": 0.07, "RPBE": 0.07, "rev-vdW-DF2": 0.07}, {"member": "2.8 per nm², or 1/2 for each (1×1) cell of the unreconstructed face", "note": "Its own record lists a doubt.", "r²SCAN+rVV10": 0.59, "RPBE": 0.56, "rev-vdW-DF2": 0.53}, {"member": "5.5 per nm², or 1 for each (1×1) cell of the unreconstructed face", "note": "Its own record lists a doubt.", "r²SCAN+rVV10": 1.06, "RPBE": 0.99, "rev-vdW-DF2": 0.92}, {"member": "8.3 per nm², or 3/2 for each (1×1) cell of the unreconstructed face", "note": "Its own record lists a doubt.", "r²SCAN+rVV10": 0.96, "RPBE": 0.88, "rev-vdW-DF2": 0.84}, {"member": "11.1 per nm², or 2 for each (1×1) cell of the unreconstructed face", "note": "Its own record lists a doubt.", "r²SCAN+rVV10": 1.51, "RPBE": 1.47, "rev-vdW-DF2": 1.39}, {"member": "16.6 per nm², or 3 for each (1×1) cell of the unreconstructed face", "note": "Its own record lists a doubt.", "r²SCAN+rVV10": 2.75, "RPBE": 2.63, "rev-vdW-DF2": 2.47}, {"member": "22.2 per nm², or 4 for each (1×1) cell of the unreconstructed face", "note": "Its own record lists a doubt.", "r²SCAN+rVV10": 2.34, "RPBE": 2.25, "rev-vdW-DF2": 2.09}], "agreement": {"margin": 0.03, "all methods": {"on_each_member's_sign": {"agree": 7, "disagree": 0}, "on_each_pair's_order": {"agree": 21, "disagree": 0}}, "RPBE against r²SCAN+rVV10": {"on_each_member's_sign": {"agree": 7, "disagree": 0}, "on_each_pair's_order": {"agree": 21, "disagree": 0}, "mean_difference": -0.0614, "mean_absolute_difference_as_percent_of_the_mean_size": 4.6, "mean_absolute_difference_in_changes_between_members_as_percent_of_their_mean_size": 4.3}, "rev-vdW-DF2 against r²SCAN+rVV10": {"on_each_member's_sign": {"agree": 7, "disagree": 0}, "on_each_pair's_order": {"agree": 21, "disagree": 0}, "mean_difference": -0.139, "mean_absolute_difference_as_percent_of_the_mean_size": 10.5, "mean_absolute_difference_in_changes_between_members_as_percent_of_their_mean_size": 10.3}}}, {"quantity": "the energy to take off Mo(g), in eV", "methods_and_checks": ["r²SCAN+rVV10. Each value is one local removal from the lowest structure that a search found, with ligands from within 5 Å. What stays behind was only relaxed, so a value is an upper bound, and can jump by several eV between members with the atom that was within reach and how well its hole heals. All the methods share those structures, so their agreement doesn't make such a jump a trend in etching. None has been checked against a measurement. RPBE and rev-vdW-DF2 are single points on the r²SCAN+rVV10 structures and lattice, and of those only rev-vdW-DF2 has dispersion. The cell keeps the untreated lattice, so a modified layer can be strained. Energies have no zero-point, thermal or spin–orbit terms, and none is a barrier."], "members": [{"member": "0.7 per nm², or 1/8 for each (1×1) cell of the unreconstructed face", "note": "Bonds cut: 3 Mo–N and 1 Mo–O. Its own record lists a doubt.", "r²SCAN+rVV10": 6.3, "RPBE": 6.02, "rev-vdW-DF2": 7.24}, {"member": "5.5 per nm², or 1 for each (1×1) cell of the unreconstructed face", "note": "Bonds cut: 3 Mo–N and 1 Mo–O. Its own record lists a doubt.", "r²SCAN+rVV10": 6.15, "RPBE": 5.5, "rev-vdW-DF2": 7.13}, {"member": "8.3 per nm², or 3/2 for each (1×1) cell of the unreconstructed face", "note": "Bonds cut: 2 Mo–N, 1 Mo–Mo and 2 Mo–O. Its own record lists a doubt.", "r²SCAN+rVV10": 6.27, "RPBE": 5.52, "rev-vdW-DF2": 7.18}], "agreement": {"margin": 0.03, "all methods": {"on_each_member's_sign": {"agree": 3, "disagree": 0}, "on_each_pair's_order": {"agree": 1, "disagree": 0, "too_close_to_tell": 2}}, "RPBE against r²SCAN+rVV10": {"on_each_member's_sign": {"agree": 3, "disagree": 0}, "on_each_pair's_order": {"agree": 1, "disagree": 0, "too_close_to_tell": 2}, "mean_difference": -0.56, "mean_absolute_difference_as_percent_of_the_mean_size": 9.0, "mean_absolute_difference_in_changes_between_members_as_percent_of_their_mean_size": 313.3}, "rev-vdW-DF2 against r²SCAN+rVV10": {"on_each_member's_sign": {"agree": 3, "disagree": 0}, "on_each_pair's_order": {"agree": 2, "disagree": 0, "too_close_to_tell": 1}, "mean_difference": 0.943, "mean_absolute_difference_as_percent_of_the_mean_size": 15.1, "mean_absolute_difference_in_changes_between_members_as_percent_of_their_mean_size": 46.7}}}, {"quantity": "the energy to take off NO(g), in eV", "methods_and_checks": ["r²SCAN+rVV10. Each value is one local removal from the lowest structure that a search found, with ligands from within 5 Å. What stays behind was only relaxed, so a value is an upper bound, and can jump by several eV between members with the atom that was within reach and how well its hole heals. All the methods share those structures, so their agreement doesn't make such a jump a trend in etching. None has been checked against a measurement. RPBE and rev-vdW-DF2 are single points on the r²SCAN+rVV10 structures and lattice, and of those only rev-vdW-DF2 has dispersion. The cell keeps the untreated lattice, so a modified layer can be strained. Energies have no zero-point, thermal or spin–orbit terms, and none is a barrier."], "members": [{"member": "0.7 per nm², or 1/8 for each (1×1) cell of the unreconstructed face", "note": "Bonds cut: 5 Mo–N and 3 Mo–O. It had none of its 1 ligand, and took 1 from other atoms. Its own record lists a doubt.", "r²SCAN+rVV10": 7.56, "RPBE": 6.36, "rev-vdW-DF2": 7.44}, {"member": "2.8 per nm², or 1/2 for each (1×1) cell of the unreconstructed face", "note": "Bonds cut: 5 Mo–N and 1 Mo–O. It had none of its 1 ligand, and took 1 from other atoms. Its own record lists a doubt.", "r²SCAN+rVV10": 7.0, "RPBE": 5.77, "rev-vdW-DF2": 6.75}, {"member": "5.5 per nm², or 1 for each (1×1) cell of the unreconstructed face", "note": "Bonds cut: 4 Mo–N and 2 Mo–O. It had none of its 1 ligand, and took 1 from other atoms. Its own record lists a doubt.", "r²SCAN+rVV10": 6.05, "RPBE": 4.79, "rev-vdW-DF2": 5.95}, {"member": "8.3 per nm², or 3/2 for each (1×1) cell of the unreconstructed face", "note": "Bonds cut: 6 Mo–N and 2 Mo–O. It had none of its 1 ligand, and took 1 from other atoms. Its own record lists a doubt.", "r²SCAN+rVV10": 5.85, "RPBE": 4.63, "rev-vdW-DF2": 5.84}, {"member": "11.1 per nm², or 2 for each (1×1) cell of the unreconstructed face", "note": "Bonds cut: 5 Mo–N and 2 Mo–O. It had none of its 1 ligand, and took 1 from other atoms. Its own record lists a doubt.", "r²SCAN+rVV10": 7.27, "RPBE": 5.63, "rev-vdW-DF2": 6.9}, {"member": "16.6 per nm², or 3 for each (1×1) cell of the unreconstructed face", "note": "Bonds cut: 4 Mo–N and 1 Mo–O. It had none of its 1 ligand, and took 1 from other atoms. Its own record lists a doubt.", "r²SCAN+rVV10": 6.03, "RPBE": 5.08, "rev-vdW-DF2": 5.81}, {"member": "22.2 per nm², or 4 for each (1×1) cell of the unreconstructed face", "note": "Bonds cut: 2 Mo–O and 4 Mo–N. It had none of its 1 ligand, and took 1 from other atoms. Its own record lists a doubt.", "r²SCAN+rVV10": 7.05, "RPBE": 5.74, "rev-vdW-DF2": 6.71}], "agreement": {"margin": 0.03, "all methods": {"on_each_member's_sign": {"agree": 7, "disagree": 0}, "on_each_pair's_order": {"agree": 16, "disagree": 4, "too_close_to_tell": 1}}, "RPBE against r²SCAN+rVV10": {"on_each_member's_sign": {"agree": 7, "disagree": 0}, "on_each_pair's_order": {"agree": 17, "disagree": 2, "too_close_to_tell": 2}, "mean_difference": -1.26, "mean_absolute_difference_as_percent_of_the_mean_size": 18.8, "mean_absolute_difference_in_changes_between_members_as_percent_of_their_mean_size": 27.1}, "rev-vdW-DF2 against r²SCAN+rVV10": {"on_each_member's_sign": {"agree": 7, "disagree": 0}, "on_each_pair's_order": {"agree": 18, "disagree": 1, "too_close_to_tell": 2}, "mean_difference": -0.201, "mean_absolute_difference_as_percent_of_the_mean_size": 3.0, "mean_absolute_difference_in_changes_between_members_as_percent_of_their_mean_size": 19.6}}}, {"quantity": "the energy to take off MoO(g), in eV", "methods_and_checks": ["r²SCAN+rVV10. Each value is one local removal from the lowest structure that a search found, with ligands from within 5 Å. What stays behind was only relaxed, so a value is an upper bound, and can jump by several eV between members with the atom that was within reach and how well its hole heals. All the methods share those structures, so their agreement doesn't make such a jump a trend in etching. None has been checked against a measurement. RPBE and rev-vdW-DF2 are single points on the r²SCAN+rVV10 structures and lattice, and of those only rev-vdW-DF2 has dispersion. The cell keeps the untreated lattice, so a modified layer can be strained. Energies have no zero-point, thermal or spin–orbit terms, and none is a barrier."], "members": [{"member": "2.8 per nm², or 1/2 for each (1×1) cell of the unreconstructed face", "note": "Bonds cut: 3 Mo–N. It had 1 of its 1 ligand already. Its own record lists a doubt.", "r²SCAN+rVV10": 7.1, "RPBE": 6.02, "rev-vdW-DF2": 7.4}, {"member": "11.1 per nm², or 2 for each (1×1) cell of the unreconstructed face", "note": "Bonds cut: 3 Mo–O. It had 1 of its 1 ligand already. Its own record lists a doubt.", "r²SCAN+rVV10": 6.73, "RPBE": 5.6, "rev-vdW-DF2": 6.97}, {"member": "16.6 per nm², or 3 for each (1×1) cell of the unreconstructed face", "note": "Bonds cut: 5 Mo–O and 1 Mo–N. It had 1 of its 1 ligand, but by the net change it left 1 of those behind, and took 1 from other atoms. Its own record lists a doubt.", "r²SCAN+rVV10": 6.64, "RPBE": 5.39, "rev-vdW-DF2": 6.93}, {"member": "22.2 per nm², or 4 for each (1×1) cell of the unreconstructed face", "note": "Bonds cut: 3 Mo–O and 3 Mo–N. It had 1 of its 1 ligand already. Its own record lists a doubt.", "r²SCAN+rVV10": 8.03, "RPBE": 6.13, "rev-vdW-DF2": 8.08}], "agreement": {"margin": 0.03, "all methods": {"on_each_member's_sign": {"agree": 4, "disagree": 0}, "on_each_pair's_order": {"agree": 6, "disagree": 0}}, "RPBE against r²SCAN+rVV10": {"on_each_member's_sign": {"agree": 4, "disagree": 0}, "on_each_pair's_order": {"agree": 6, "disagree": 0}, "mean_difference": -1.34, "mean_absolute_difference_as_percent_of_the_mean_size": 18.8, "mean_absolute_difference_in_changes_between_members_as_percent_of_their_mean_size": 56.8}, "rev-vdW-DF2 against r²SCAN+rVV10": {"on_each_member's_sign": {"agree": 4, "disagree": 0}, "on_each_pair's_order": {"agree": 6, "disagree": 0}, "mean_difference": 0.22, "mean_absolute_difference_as_percent_of_the_mean_size": 3.1, "mean_absolute_difference_in_changes_between_members_as_percent_of_their_mean_size": 17.6}}}, {"quantity": "the energy to take off MoO₃(g), in eV", "methods_and_checks": ["r²SCAN+rVV10. Each value is one local removal from the lowest structure that a search found, with ligands from within 5 Å. What stays behind was only relaxed, so a value is an upper bound, and can jump by several eV between members with the atom that was within reach and how well its hole heals. All the methods share those structures, so their agreement doesn't make such a jump a trend in etching. None has been checked against a measurement. RPBE and rev-vdW-DF2 are single points on the r²SCAN+rVV10 structures and lattice, and of those only rev-vdW-DF2 has dispersion. The cell keeps the untreated lattice, so a modified layer can be strained. Energies have no zero-point, thermal or spin–orbit terms, and none is a barrier."], "members": [{"member": "2.8 per nm², or 1/2 for each (1×1) cell of the unreconstructed face", "note": "Bonds cut: 3 Mo–N and 5 Mo–O. It had 1 of its 3 ligands, and took 2 from other atoms. With the rest in its lowest known form it would be 6.60 eV in r²SCAN+rVV10, by a run with a doubt. Its own record lists a doubt.", "r²SCAN+rVV10": 7.7, "RPBE": 5.41, "rev-vdW-DF2": 7.28}, {"member": "5.5 per nm², or 1 for each (1×1) cell of the unreconstructed face", "note": "Bonds cut: 5 Mo–O and 3 Mo–N. It had 1 of its 3 ligands, and took 2 from other atoms. Its own record lists a doubt.", "r²SCAN+rVV10": 8.45, "RPBE": 5.96, "rev-vdW-DF2": 7.92}, {"member": "8.3 per nm², or 3/2 for each (1×1) cell of the unreconstructed face", "note": "Bonds cut: 1 Mo–N and 5 Mo–O. It had 3 of its 3 ligands already. Its own record lists a doubt.", "r²SCAN+rVV10": 7.32, "RPBE": 4.58, "rev-vdW-DF2": 6.72}, {"member": "11.1 per nm², or 2 for each (1×1) cell of the unreconstructed face", "note": "Bonds cut: 3 Mo–O. It had 3 of its 3 ligands already. Its own record lists a doubt.", "r²SCAN+rVV10": 5.95, "RPBE": 3.95, "rev-vdW-DF2": 5.3}, {"member": "16.6 per nm², or 3 for each (1×1) cell of the unreconstructed face", "note": "Bonds cut: 3 Mo–O. It had 3 of its 3 ligands already. Its own record lists a doubt.", "r²SCAN+rVV10": 5.82, "RPBE": 3.77, "rev-vdW-DF2": 5.28}, {"member": "22.2 per nm², or 4 for each (1×1) cell of the unreconstructed face", "note": "Bonds cut: 4 Mo–O. It had 3 of its 3 ligands already. Its own record lists a doubt.", "r²SCAN+rVV10": 6.4, "RPBE": 3.95, "rev-vdW-DF2": 5.84}], "agreement": {"margin": 0.03, "all methods": {"on_each_member's_sign": {"agree": 6, "disagree": 0}, "on_each_pair's_order": {"agree": 13, "disagree": 0, "too_close_to_tell": 2}}, "RPBE against r²SCAN+rVV10": {"on_each_member's_sign": {"agree": 6, "disagree": 0}, "on_each_pair's_order": {"agree": 14, "disagree": 0, "too_close_to_tell": 1}, "mean_difference": -2.34, "mean_absolute_difference_as_percent_of_the_mean_size": 33.7, "mean_absolute_difference_in_changes_between_members_as_percent_of_their_mean_size": 26.8}, "rev-vdW-DF2 against r²SCAN+rVV10": {"on_each_member's_sign": {"agree": 6, "disagree": 0}, "on_each_pair's_order": {"agree": 14, "disagree": 0, "too_close_to_tell": 1}, "mean_difference": -0.55, "mean_absolute_difference_as_percent_of_the_mean_size": 7.9, "mean_absolute_difference_in_changes_between_members_as_percent_of_their_mean_size": 7.1}}}]}